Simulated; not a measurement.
{"formula": "Sc3Rh2Si4", "space_group": "C2/m", "property": "electric field gradients and quadrupole couplings", "method": {"name": "r²SCAN", "program": "dft", "known_error": "In our tests on 74 crystals, 83 quadrupole couplings of various elements lay typically 10% from the measured ones, and within 25% four times in five, though small ones can be far off."}, "notes": ["The gradients are for atoms at rest. Vzz is the tensor's principal value of largest size. A coupling is the size of eQVzz/h, for the isotope's tabulated quadrupole moment Q (Stone, IAEA, INDC(NDS)-0833, 2021). A site's number counts its element's sites in the structure's order."], "caution": "Some of these results are doubtful; see the notes after them.", "values": {"sites": {"Sc1": {"Vzz_1e21_V_per_m2": -1.6, "asymmetry": 0.02, "Vzz_axis": "at 40° to its shortest bond (to Si)", "isotope": "45Sc", "quadrupole_coupling_size_MHz": 8.52, "highest_NQR_line_MHz": 1.83}, "Sc2": {"Vzz_1e21_V_per_m2": -1.13, "asymmetry": 0.65, "Vzz_axis": "towards a neighbouring Rh", "isotope": "45Sc", "quadrupole_coupling_size_MHz": 6.03, "highest_NQR_line_MHz": 1.23}, "Rh": {"Vzz_1e21_V_per_m2": 5.66, "asymmetry": 0.96}, "Si1": {"Vzz_1e21_V_per_m2": -3.64, "asymmetry": 0.75}, "Si2": {"Vzz_1e21_V_per_m2": -3.73, "asymmetry": 0.6}}}, "structure": {"cell": {"a": 10.171, "b": 4.032, "c": 7.678, "beta": 110.21}, "sites": [["Sc", "2a", 0, 0, 0], ["Sc", "4i", 0.3766, 0, 0.3068], ["Rh", "4i", 0.318, 0, 0.6449], ["Si", "4i", 0.0838, 0, 0.4077], ["Si", "4i", 0.2762, 0, 0.9283]], "relaxed_in": "r²SCAN", "starting_structure": "a calculated one from the Alexandria database"}, "ground_state": {"method": "r²SCAN", "program": "dft", "energy_above_hull_meV_per_atom": 37, "magnetic_order": "none"}, "notes_on_the_results": {"notes": ["At Rh, Si1 and Si2, a coarser mesh of k-points may change the gradient by up to a quarter, or by 0.04 × 10²¹ V/m² where it is small.", "Where the asymmetry is near 1, Vzz's sign and axis say little.", "The remaining notes are on the crystal's structure and ground state.", "The crystal lies 37 meV per atom above another structure of this formula, one built by analogy with a form of Sc₃Ni₂Si₄, in space group Pnma."]}, "run_times": {"this_property": ["r²SCAN single point with electric field gradients, 2 runs (9 atoms): 15 s (2,800 k-points) and 30 s (1,512 k-points) on 16 vCPUs."]}}